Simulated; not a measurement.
{"material": "amorphous Ga₀.₉Zr₀.₁O₁.₅₅ on GaN", "family": "amorphous insulators on GaN and silicon carbide", "design": {"channel": "GaN", "host": "Ga", "guest": "Zr", "share": 0.1, "nitrogen": 0}, "what": "one periodic stack of amorphous Ga₀.₉Zr₀.₁O₁.₅₅ and GaN(0001), with two interfaces", "formula": "Ga164Zr5H18N120O85", "method": "Quenched from the melt with the learned potential PET-MAD, and partly relaxed in r²SCAN with the channel's inner planes held. The barriers use this stack's line-up, HSE06 edges for the channel, and dielectric-dependent PBE0 edges for the vibrating glass. The channel is two mirrored halves, whose backs are capped with hydrogen and face each other across a gap.", "check_against_measurements": {"summary": "Barriers for holes were compared with 18 photoemission values from three groups, mostly of simple oxides on GaN. A change of insulator within one group's values was 0.63 eV off, against 1.03 eV for predicting no change, but among the metal oxides alone it was hardly better than predicting no change. Barriers for electrons failed the same check (1.6 eV off, no better than no change), and oxynitrides, the interface's own dipole and the other properties are unchecked.", "properties": {"barrier for holes": {"bar": "missed, with an error in a change of 0.63 eV, where 0.5 was allowed and predicting no change gives 1.03", "least_change_taken_as_resolved": "0.65 eV"}}, "failed": {"barrier for electrons": "an error in a change of 1.63 eV, against a bar of 0.50 and 1.60 for predicting no change"}}, "known_limit": "Against 12 measured cases on GaN and SiC, ten of this method's conduction edges were within about 0.8 eV, as often high as low. MgO's was about 3 eV too low, and that of an oxide of Al and Ti 1.5 eV too high. So a change in the barrier for electrons between insulators was no better than predicting none.", "caveats": ["By our own rule, a cell is partly crystallised if its cations' strongest Bragg peak is over half a perfect crystal's. Glassy ones have 0.15 to 0.4 of it, and some lie between.", "The hybrid's gaps of these glasses can miss those of real films by about 2 eV either way. Silica's is 9.9 eV against a measured 8.9 (Afanas'ev and Stesmans, 2000), and MgO's barriers on GaN are 2.3 eV for holes and 0.1 for electrons, against a measured 1.2 and 2.8 (Supardan and colleagues, 2019)."], "against_photoemission": "This very pair wasn't compared. In the check's Ga₂O₃ on GaN, the insulator's conduction edge over the channel's valence edge is 0.38 eV below one group's measured value, and the barrier for holes is within 0.1 eV of one group's measured value. This design may miss by another amount.", "quench_ps": 14.7, "partly_crystallised": false, "strongest_bragg_peak_of_the_cations": 0.282, "barriers_ev": {"electrons": 0.399, "holes": 1.375}, "r2scan_gap_at_one_k_point_ev": 2.414, "largest_force_left_ev_angstrom": 0.068, "structure_from_learned_potential": {"lattice_angstrom": [[9.567, 5.524, 0.0], [-9.567, 5.524, 0.0], [0.0, 0.0, 46.095]], "sites_fractional": [["Ga", 0.994, 0.4986, 0.6079], ["Ga", 0.1614, 0.8321, 0.6078], ["Ga", 0.9937, 0.9978, 0.6095], ["Ga", 0.1643, 0.3337, 0.6071], ["Ga", 0.3249, 0.6682, 0.6074], ["Ga", 0.3272, 0.165, 0.6085], ["Ga", 0.4939, 0.5014, 0.6083], ["Ga", 0.6585, 0.83, 0.6111], ["Ga", 0.4967, 0.0024, 0.6086], ["Ga", 0.6602, 0.3357, 0.6075], ["Ga", 0.8292, 0.6664, 0.61], ["Ga", 0.8273, 0.1719, 0.6082], ["N", 0.1608, 0.667, 0.5936], ["N", 0.3285, 0.9998, 0.5948], ["N", 0.1599, 0.1634, 0.5943], ["N", 0.329, 0.5026, 0.5942], ["N", 0.4962, 0.8336, 0.5953], ["N", 0.4922, 0.3336, 0.5948], ["N", 0.6623, 0.6667, 0.5953], ["N", 0.8253, 0.9995, 0.5968], ["N", 0.6629, 0.1707, 0.5939], ["N", 0.8279, 0.5014, 0.5944], ["N", 0.9941, 0.8324, 0.595], ["N", 0.998, 0.3336, 0.594], ["Ga", 0.166, 0.6668, 0.5519], ["Ga", 0.3331, 0.0002, 0.5525], ["Ga", 0.1656, 0.1658, 0.5523], ["Ga", 0.3329, 0.5004, 0.5521], ["Ga", 0.5003, 0.8337, 0.5528], ["Ga", 0.499, 0.3334, 0.5524], ["Ga", 0.6664, 0.667, 0.5529], ["Ga", 0.832, 0.9997, 0.5534], ["Ga", 0.6666, 0.1675, 0.5521], ["Ga", 0.8329, 0.5009, 0.5524], ["Ga", 0.999, 0.833, 0.5527], ["Ga", 0.9999, 0.3336, 0.5521], ["N", 0.0, 0.5, 0.5385], ["N", 0.1667, 0.8333, 0.5385], ["N", 0.0, 0.0, 0.5385], ["N", 0.1667, 0.3333, 0.5385], ["N", 0.3333, 0.6667, 0.5385], ["N", 0.3333, 0.1667, 0.5385], ["N", 0.5, 0.5, 0.5385], ["N", 0.6667, 0.8333, 0.5385], ["N", 0.5, 0.0, 0.5385], ["N", 0.6667, 0.3333, 0.5385], ["N", 0.8333, 0.6667, 0.5385], ["N", 0.8333, 0.1667, 0.5385], ["Ga", 0.0, 0.5, 0.496], ["Ga", 0.1667, 0.8333, 0.496], ["Ga", 0.0, 0.0, 0.496], ["Ga", 0.1667, 0.3333, 0.496], ["Ga", 0.3333, 0.6667, 0.496], ["Ga", 0.3333, 0.1667, 0.496], ["Ga", 0.5, 0.5, 0.496], ["Ga", 0.6667, 0.8333, 0.496], ["Ga", 0.5, 0.0, 0.496], ["Ga", 0.6667, 0.3333, 0.496], ["Ga", 0.8333, 0.6667, 0.496], ["Ga", 0.8333, 0.1667, 0.496], ["N", 0.1667, 0.6667, 0.4821], ["N", 0.3333, 1.0, 0.4821], ["N", 0.1667, 0.1667, 0.4821], ["N", 0.3333, 0.5, 0.4821], ["N", 0.5, 0.8333, 0.4821], ["N", 0.5, 0.3333, 0.4821], ["N", 0.6667, 0.6667, 0.4821], ["N", 0.8333, 1.0, 0.4821], ["N", 0.6667, 0.1667, 0.4821], ["N", 0.8333, 0.5, 0.4821], ["N", 0.0, 0.8333, 0.4821], ["N", 1.0, 0.3333, 0.4821], ["Ga", 0.1667, 0.6667, 0.4397], ["Ga", 0.3333, 1.0, 0.4397], ["Ga", 0.1667, 0.1667, 0.4397], ["Ga", 0.3333, 0.5, 0.4397], ["Ga", 0.5, 0.8333, 0.4397], ["Ga", 0.5, 0.3333, 0.4397], ["Ga", 0.6667, 0.6667, 0.4397], ["Ga", 0.8333, 1.0, 0.4397], ["Ga", 0.6667, 0.1667, 0.4397], ["Ga", 0.8333, 0.5, 0.4397], ["Ga", 0.0, 0.8333, 0.4397], ["Ga", 1.0, 0.3333, 0.4397], ["N", 0.0, 0.5, 0.4258], ["N", 0.1667, 0.8333, 0.4258], ["N", 0.0, 0.0, 0.4258], ["N", 0.1667, 0.3333, 0.4258], ["N", 0.3333, 0.6667, 0.4258], ["N", 0.3333, 0.1667, 0.4258], ["N", 0.5, 0.5, 0.4258], ["N", 0.6667, 0.8333, 0.4258], ["N", 0.5, 0.0, 0.4258], ["N", 0.6667, 0.3333, 0.4258], ["N", 0.8333, 0.6667, 0.4258], ["N", 0.8333, 0.1667, 0.4258], ["Ga", 0.0, 0.5, 0.3833], ["Ga", 0.1667, 0.8333, 0.3833], ["Ga", 0.0, 0.0, 0.3833], ["Ga", 0.1667, 0.3333, 0.3833], ["Ga", 0.3333, 0.6667, 0.3833], ["Ga", 0.3333, 0.1667, 0.3833], ["Ga", 0.5, 0.5, 0.3833], ["Ga", 0.6667, 0.8333, 0.3833], ["Ga", 0.5, 0.0, 0.3833], ["Ga", 0.6667, 0.3333, 0.3833], ["Ga", 0.8333, 0.6667, 0.3833], ["Ga", 0.8333, 0.1667, 0.3833], ["N", 0.1667, 0.6667, 0.3694], ["N", 0.3333, 1.0, 0.3694], ["N", 0.1667, 0.1667, 0.3694], ["N", 0.3333, 0.5, 0.3694], ["N", 0.5, 0.8333, 0.3694], ["N", 0.5, 0.3333, 0.3694], ["N", 0.6667, 0.6667, 0.3694], ["N", 0.8333, 1.0, 0.3694], ["N", 0.6667, 0.1667, 0.3694], ["N", 0.8333, 0.5, 0.3694], ["N", 0.0, 0.8333, 0.3694], ["N", 1.0, 0.3333, 0.3694], ["H", 0.3333, 1.0, 0.3473], ["H", 0.1667, 0.1667, 0.3473], ["H", 0.3333, 0.5, 0.3473], ["H", 0.5, 0.8333, 0.3473], ["H", 0.6667, 0.6667, 0.3473], ["H", 0.6667, 0.1667, 0.3473], ["H", 0.8333, 0.5, 0.3473], ["H", 0.0, 0.8333, 0.3473], ["H", 1.0, 0.3333, 0.3473], ["Ga", 0.0006, 0.4931, 0.9999], ["Ga", 0.1687, 0.8254, 0.0003], ["Ga", 0.0053, 0.991, 0.0004], ["Ga", 0.1628, 0.3186, 0.9986], ["Ga", 0.3367, 0.6594, 0.9995], ["Ga", 0.3394, 0.1616, 0.0025], ["Ga", 0.4995, 0.4887, 0.0003], ["Ga", 0.6686, 0.8263, 0.9993], ["Ga", 0.5061, 0.9958, 0.0003], ["Ga", 0.6665, 0.3275, 0.0018], ["Ga", 0.8342, 0.6578, 0.9997], ["Ga", 0.8359, 0.16, 0.9993], ["N", 0.1694, 0.6587, 0.0134], ["N", 0.3364, 0.9915, 0.014], ["N", 0.1687, 0.1581, 0.0147], ["N", 0.3303, 0.4891, 0.0127], ["N", 0.5025, 0.8268, 0.0141], ["N", 0.502, 0.3287, 0.016], ["N", 0.6675, 0.6593, 0.013], ["N", 0.8368, 0.9922, 0.0132], ["N", 0.6706, 0.1618, 0.014], ["N", 0.8356, 0.4946, 0.0144], ["N", 0.0006, 0.8229, 0.0142], ["N", 0.001, 0.3266, 0.0133], ["Ga", 0.1672, 0.6654, 0.056], ["Ga", 0.3337, 0.9986, 0.0564], ["Ga", 0.1667, 0.1659, 0.0565], ["Ga", 0.3326, 0.4983, 0.0556], ["Ga", 0.5003, 0.8323, 0.0562], ["Ga", 0.5004, 0.3333, 0.0573], ["Ga", 0.6671, 0.6659, 0.0558], ["Ga", 0.8337, 0.9989, 0.0558], ["Ga", 0.6672, 0.1658, 0.0563], ["Ga", 0.834, 0.4997, 0.0564], ["Ga", 0.9998, 0.8319, 0.0563], ["Ga", 0.0004, 0.3323, 0.0558], ["N", 0.0, 0.5, 0.0702], ["N", 0.1667, 0.8333, 0.0702], ["N", 0.0, 0.0, 0.0702], ["N", 0.1667, 0.3333, 0.0702], ["N", 0.3333, 0.6667, 0.0702], ["N", 0.3333, 0.1667, 0.0702], ["N", 0.5, 0.5, 0.0702], ["N", 0.6667, 0.8333, 0.0702], ["N", 0.5, 0.0, 0.0702], ["N", 0.6667, 0.3333, 0.0702], ["N", 0.8333, 0.6667, 0.0702], ["N", 0.8333, 0.1667, 0.0702], ["Ga", 0.0, 0.5, 0.1127], ["Ga", 0.1667, 0.8333, 0.1127], ["Ga", 0.0, 0.0, 0.1127], ["Ga", 0.1667, 0.3333, 0.1127], ["Ga", 0.3333, 0.6667, 0.1127], ["Ga", 0.3333, 0.1667, 0.1127], ["Ga", 0.5, 0.5, 0.1127], ["Ga", 0.6667, 0.8333, 0.1127], ["Ga", 0.5, 0.0, 0.1127], ["Ga", 0.6667, 0.3333, 0.1127], ["Ga", 0.8333, 0.6667, 0.1127], ["Ga", 0.8333, 0.1667, 0.1127], ["N", 0.1667, 0.6667, 0.1266], ["N", 0.3333, 1.0, 0.1266], ["N", 0.1667, 0.1667, 0.1266], ["N", 0.3333, 0.5, 0.1266], ["N", 0.5, 0.8333, 0.1266], ["N", 0.5, 0.3333, 0.1266], ["N", 0.6667, 0.6667, 0.1266], ["N", 0.8333, 1.0, 0.1266], ["N", 0.6667, 0.1667, 0.1266], ["N", 0.8333, 0.5, 0.1266], ["N", 0.0, 0.8333, 0.1266], ["N", 1.0, 0.3333, 0.1266], ["Ga", 0.1667, 0.6667, 0.169], ["Ga", 0.3333, 1.0, 0.169], ["Ga", 0.1667, 0.1667, 0.169], ["Ga", 0.3333, 0.5, 0.169], ["Ga", 0.5, 0.8333, 0.169], ["Ga", 0.5, 0.3333, 0.169], ["Ga", 0.6667, 0.6667, 0.169], ["Ga", 0.8333, 1.0, 0.169], ["Ga", 0.6667, 0.1667, 0.169], ["Ga", 0.8333, 0.5, 0.169], ["Ga", 0.0, 0.8333, 0.169], ["Ga", 1.0, 0.3333, 0.169], ["N", 0.0, 0.5, 0.1829], ["N", 0.1667, 0.8333, 0.1829], ["N", 0.0, 0.0, 0.1829], ["N", 0.1667, 0.3333, 0.1829], ["N", 0.3333, 0.6667, 0.1829], ["N", 0.3333, 0.1667, 0.1829], ["N", 0.5, 0.5, 0.1829], ["N", 0.6667, 0.8333, 0.1829], ["N", 0.5, 0.0, 0.1829], ["N", 0.6667, 0.3333, 0.1829], ["N", 0.8333, 0.6667, 0.1829], ["N", 0.8333, 0.1667, 0.1829], ["Ga", 0.0, 0.5, 0.2254], ["Ga", 0.1667, 0.8333, 0.2254], ["Ga", 0.0, 0.0, 0.2254], ["Ga", 0.1667, 0.3333, 0.2254], ["Ga", 0.3333, 0.6667, 0.2254], ["Ga", 0.3333, 0.1667, 0.2254], ["Ga", 0.5, 0.5, 0.2254], ["Ga", 0.6667, 0.8333, 0.2254], ["Ga", 0.5, 0.0, 0.2254], ["Ga", 0.6667, 0.3333, 0.2254], ["Ga", 0.8333, 0.6667, 0.2254], ["Ga", 0.8333, 0.1667, 0.2254], ["N", 0.1667, 0.6667, 0.2393], ["N", 0.3333, 1.0, 0.2393], ["N", 0.1667, 0.1667, 0.2393], ["N", 0.3333, 0.5, 0.2393], ["N", 0.5, 0.8333, 0.2393], ["N", 0.5, 0.3333, 0.2393], ["N", 0.6667, 0.6667, 0.2393], ["N", 0.8333, 1.0, 0.2393], ["N", 0.6667, 0.1667, 0.2393], ["N", 0.8333, 0.5, 0.2393], ["N", 0.0, 0.8333, 0.2393], ["N", 1.0, 0.3333, 0.2393], ["H", 0.3333, 1.0, 0.2614], ["H", 0.1667, 0.1667, 0.2614], ["H", 0.3333, 0.5, 0.2614], ["H", 0.5, 0.8333, 0.2614], ["H", 0.6667, 0.6667, 0.2614], ["H", 0.6667, 0.1667, 0.2614], ["H", 0.8333, 0.5, 0.2614], ["H", 0.0, 0.8333, 0.2614], ["H", 1.0, 0.3333, 0.2614], ["O", 0.0393, 0.1765, 0.8623], ["O", 0.3166, 0.9926, 0.696], ["O", 0.0363, 0.6621, 0.7947], ["O", 0.1428, 0.8527, 0.7475], ["O", 0.8145, 0.066, 0.9089], ["O", 0.4086, 0.5366, 0.8052], ["Ga", 0.4748, 0.0081, 0.6829], ["O", 0.9716, 0.476, 0.9602], ["O", 0.9918, 0.7763, 0.9018], ["O", 0.8142, 0.6713, 0.6502], ["Ga", 0.7546, 0.3927, 0.8806], ["O", 0.3116, 0.1643, 0.6488], ["O", 0.2609, 0.0714, 0.8571], ["O", 0.6571, 0.353, 0.6478], ["Ga", 0.5684, 0.7648, 0.8844], ["Ga", 0.1386, 0.6556, 0.6637], ["Ga", 0.1698, 0.9125, 0.8348], ["O", 0.9337, 0.408, 0.7494], ["Ga", 0.4592, 0.66, 0.6656], ["O", 0.3112, 0.6713, 0.6482], ["O", 0.497, 0.4863, 0.9599], ["O", 0.9762, 0.8197, 0.8378], ["Ga", 0.6891, 0.4282, 0.8232], ["O", 0.1616, 0.8263, 0.6483], ["O", 0.8669, 0.3146, 0.8578], ["Ga", 0.2393, 0.8047, 0.7756], ["O", 0.6717, 0.8212, 0.7943], ["Ga", 0.0117, 0.8122, 0.943], ["O", 0.5075, 0.6099, 0.9053], ["O", 0.3022, 0.1671, 0.7535], ["O", 0.6092, 0.2815, 0.8539], ["O", 0.5333, 0.8717, 0.9116], ["Ga", 0.9779, 0.1813, 0.9312], ["O", 0.6103, 0.2541, 0.7544], ["O", 0.6513, 0.1434, 0.6978], ["O", 0.83, 0.1323, 0.9597], ["O", 0.1952, 0.3848, 0.7485], ["Zr", 0.831, 0.9647, 0.7656], ["O", 0.137, 0.1437, 0.6954], ["O", 0.3553, 0.6667, 0.959], ["O", 0.6538, 0.3439, 0.963], ["Ga", 0.5016, 0.6423, 0.9431], ["Ga", 0.6005, 0.8967, 0.8212], ["O", 0.1983, 0.2423, 0.8058], ["O", 0.5103, 0.8719, 0.7001], ["Ga", 0.4968, 0.3341, 0.9376], ["O", 0.1968, 0.7709, 0.8525], ["O", 0.6011, 0.0565, 0.8054], ["Ga", 0.0959, 0.4777, 0.7259], ["O", 0.5003, 0.3096, 0.8085], ["Ga", 0.2857, 0.3921, 0.8293], ["O", 0.0639, 0.3506, 0.9091], ["O", 0.3808, 0.3563, 0.705], ["O", 0.9026, 0.4826, 0.9075], ["O", 0.3532, 0.3358, 0.8593], ["Ga", 0.1574, 0.7817, 0.8907], ["Ga", 0.0385, 0.3448, 0.8688], ["O", 0.2369, 0.9551, 0.7981], ["O", 0.5316, 0.0395, 0.6462], ["O", 0.8546, 0.6563, 0.9584], ["O", 0.1737, 0.3206, 0.6473], ["Ga", 0.7725, 0.4109, 0.7366], ["Ga", 0.2875, 0.6741, 0.8396], ["Ga", 0.4101, 0.7559, 0.7309], ["Ga", 0.9701, 0.4765, 0.7873], ["Ga", 0.218, 0.2443, 0.7296], ["Ga", 0.4265, 0.2276, 0.8449], ["O", 0.2943, 0.937, 0.9082], ["O", 0.206, 0.4864, 0.8515], ["Ga", 0.7996, 0.4765, 0.9409], ["O", 0.4659, 0.4964, 0.649], ["O", 0.6349, 0.7904, 0.6513], ["O", 0.0276, 0.3343, 0.6998], ["O", 0.7649, 0.8266, 0.8753], ["O", 0.4204, 0.9065, 0.7554], ["Ga", 0.0617, 0.4998, 0.9255], ["O", 0.3176, 0.7237, 0.8012], ["O", 0.7872, 0.5477, 0.8571], ["O", 0.778, 0.4226, 0.6961], ["O", 0.7411, 0.0288, 0.8453], ["O", 0.5425, 0.4733, 0.7561], ["Ga", 0.8607, 0.7289, 0.8699], ["Ga", 0.9099, 0.7228, 0.8005], ["Ga", 0.8599, 0.027, 0.873], ["O", 0.1287, 0.2589, 0.96], ["O", 0.3596, 0.1767, 0.9632], ["O", 0.7637, 0.8615, 0.727], ["Ga", 0.6779, 0.98, 0.9393], ["O", 0.5228, 0.9879, 0.9602], ["Ga", 0.293, 0.5607, 0.7776], ["O", 0.9921, 0.5108, 0.6467], ["O", 0.6506, 0.4109, 0.9122], ["O", 0.476, 0.6565, 0.7538], ["O", 0.7178, 0.0558, 0.7486], ["Ga", 0.3304, 0.3262, 0.6662], ["O", 0.7999, 0.3638, 0.8054], ["O", 0.653, 0.6116, 0.6962], ["O", 0.889, 0.1483, 0.7946], ["O", 0.046, 0.1071, 0.7541], ["O", 0.1113, 0.4396, 0.7959], ["O", 0.6571, 0.8147, 0.9586], ["Ga", 0.4724, 0.2923, 0.7688], ["Zr", 0.3564, 0.8454, 0.9353], ["Ga", 0.5771, 0.0736, 0.7657], ["O", 0.823, 0.0169, 0.6845], ["Ga", 0.0077, 0.7146, 0.7246], ["O", 0.721, 0.5944, 0.8035], ["Ga", 0.4949, 0.5365, 0.722], ["O", 0.2284, 0.6404, 0.7484], ["O", 0.0954, 0.6308, 0.7028], ["Ga", 0.0751, 0.2584, 0.7825], ["Ga", 0.7109, 0.5123, 0.6719], ["O", 0.3354, 0.2533, 0.9142], ["O", 0.849, 0.5986, 0.7445], ["Zr", 0.9998, 0.1942, 0.6725], ["O", 0.3895, 0.6057, 0.7021], ["Ga", 0.1418, 0.0016, 0.7681], ["Ga", 0.2081, 0.187, 0.8823], ["Zr", 0.1623, 0.9851, 0.6752], ["Ga", 0.2011, 0.1472, 0.9432], ["O", 0.4812, 0.771, 0.8498], ["Ga", 0.6945, 0.0042, 0.7107], ["O", 0.1693, 0.8106, 0.9597], ["O", 0.9857, 0.8297, 0.6971], ["Zr", 0.8045, 0.8209, 0.6829], ["O", 0.8515, 0.2205, 0.6475], ["O", 0.9511, 0.8809, 0.7808], ["O", 0.2017, 0.6624, 0.9106], ["O", 0.0428, 0.9744, 0.9612], ["Ga", 0.5796, 0.6195, 0.7848], ["O", 0.0725, 0.0919, 0.9118], ["Ga", 0.7859, 0.1939, 0.8227], ["Ga", 0.747, 0.2757, 0.6697], ["O", 0.9886, 0.9885, 0.6499]]}, "structure_after_r2scan": {"lattice_angstrom": [[9.567, 5.524, 0.0], [-9.567, 5.524, 0.0], [0.0, 0.0, 46.095]], "sites_fractional": [["Ga", 0.9924, 0.5001, 0.6081], ["Ga", 0.1627, 0.8367, 0.608], ["Ga", 0.9948, 0.0024, 0.6095], ["Ga", 0.165, 0.3375, 0.6071], ["Ga", 0.3252, 0.6706, 0.6072], ["Ga", 0.3285, 0.1697, 0.6081], ["Ga", 0.4953, 0.5051, 0.6083], ["Ga", 0.6593, 0.8338, 0.6111], ["Ga", 0.4961, 0.0039, 0.608], ["Ga", 0.663, 0.3396, 0.6091], ["Ga", 0.8297, 0.6712, 0.6106], ["Ga", 0.8284, 0.1734, 0.6077], ["N", 0.1592, 0.6689, 0.5944], ["N", 0.328, 0.0034, 0.5944], ["N", 0.161, 0.1678, 0.5943], ["N", 0.3299, 0.5051, 0.5942], ["N", 0.4962, 0.8345, 0.5948], ["N", 0.4955, 0.3376, 0.5953], ["N", 0.6633, 0.6701, 0.5954], ["N", 0.826, 0.0016, 0.5964], ["N", 0.663, 0.1734, 0.5945], ["N", 0.8291, 0.5055, 0.5947], ["N", 0.995, 0.8363, 0.5954], ["N", 0.999, 0.3377, 0.5939], ["Ga", 0.1655, 0.6668, 0.5521], ["Ga", 0.3326, 0.0004, 0.5523], ["Ga", 0.1657, 0.1663, 0.5523], ["Ga", 0.3331, 0.5007, 0.5521], ["Ga", 0.5004, 0.8334, 0.5527], ["Ga", 0.4998, 0.3339, 0.5526], ["Ga", 0.6667, 0.6675, 0.553], ["Ga", 0.832, 0.9996, 0.5532], ["Ga", 0.6662, 0.1679, 0.5524], ["Ga", 0.8327, 0.5012, 0.5527], ["Ga", 0.9988, 0.8333, 0.5529], ["Ga", 0.0003, 0.3342, 0.552], ["N", 0.0, 0.5, 0.5385], ["N", 0.1667, 0.8333, 0.5385], ["N", 0.0, 0.0, 0.5385], ["N", 0.1667, 0.3333, 0.5385], ["N", 0.3333, 0.6667, 0.5385], ["N", 0.3333, 0.1667, 0.5385], ["N", 0.5, 0.5, 0.5385], ["N", 0.6667, 0.8333, 0.5385], ["N", 0.5, 0.0, 0.5385], ["N", 0.6667, 0.3333, 0.5385], ["N", 0.8333, 0.6667, 0.5385], ["N", 0.8333, 0.1667, 0.5385], ["Ga", 0.0, 0.5, 0.496], ["Ga", 0.1667, 0.8333, 0.496], ["Ga", 0.0, 0.0, 0.496], ["Ga", 0.1667, 0.3333, 0.496], ["Ga", 0.3333, 0.6667, 0.496], ["Ga", 0.3333, 0.1667, 0.496], ["Ga", 0.5, 0.5, 0.496], ["Ga", 0.6667, 0.8333, 0.496], ["Ga", 0.5, 0.0, 0.496], ["Ga", 0.6667, 0.3333, 0.496], ["Ga", 0.8333, 0.6667, 0.496], ["Ga", 0.8333, 0.1667, 0.496], ["N", 0.1667, 0.6667, 0.4821], ["N", 0.3333, 1.0, 0.4821], ["N", 0.1667, 0.1667, 0.4821], ["N", 0.3333, 0.5, 0.4821], ["N", 0.5, 0.8333, 0.4821], ["N", 0.5, 0.3333, 0.4821], ["N", 0.6667, 0.6667, 0.4821], ["N", 0.8333, 1.0, 0.4821], ["N", 0.6667, 0.1667, 0.4821], ["N", 0.8333, 0.5, 0.4821], ["N", 0.0, 0.8333, 0.4821], ["N", 1.0, 0.3333, 0.4821], ["Ga", 0.1667, 0.6667, 0.4397], ["Ga", 0.3333, 1.0, 0.4397], ["Ga", 0.1667, 0.1667, 0.4397], ["Ga", 0.3333, 0.5, 0.4397], ["Ga", 0.5, 0.8333, 0.4397], ["Ga", 0.5, 0.3333, 0.4397], ["Ga", 0.6667, 0.6667, 0.4397], ["Ga", 0.8333, 1.0, 0.4397], ["Ga", 0.6667, 0.1667, 0.4397], ["Ga", 0.8333, 0.5, 0.4397], ["Ga", 0.0, 0.8333, 0.4397], ["Ga", 1.0, 0.3333, 0.4397], ["N", 0.0, 0.5, 0.4258], ["N", 0.1667, 0.8333, 0.4258], ["N", 0.0, 0.0, 0.4258], ["N", 0.1667, 0.3333, 0.4258], ["N", 0.3333, 0.6667, 0.4258], ["N", 0.3333, 0.1667, 0.4258], ["N", 0.5, 0.5, 0.4258], ["N", 0.6667, 0.8333, 0.4258], ["N", 0.5, 0.0, 0.4258], ["N", 0.6667, 0.3333, 0.4258], ["N", 0.8333, 0.6667, 0.4258], ["N", 0.8333, 0.1667, 0.4258], ["Ga", 0.0, 0.5, 0.3833], ["Ga", 0.1667, 0.8333, 0.3833], ["Ga", 0.0, 0.0, 0.3833], ["Ga", 0.1667, 0.3333, 0.3833], ["Ga", 0.3333, 0.6667, 0.3833], ["Ga", 0.3333, 0.1667, 0.3833], ["Ga", 0.5, 0.5, 0.3833], ["Ga", 0.6667, 0.8333, 0.3833], ["Ga", 0.5, 0.0, 0.3833], ["Ga", 0.6667, 0.3333, 0.3833], ["Ga", 0.8333, 0.6667, 0.3833], ["Ga", 0.8333, 0.1667, 0.3833], ["N", 0.1667, 0.6667, 0.3694], ["N", 0.3333, 1.0, 0.3694], ["N", 0.1667, 0.1667, 0.3694], ["N", 0.3333, 0.5, 0.3694], ["N", 0.5, 0.8333, 0.3694], ["N", 0.5, 0.3333, 0.3694], ["N", 0.6667, 0.6667, 0.3694], ["N", 0.8333, 1.0, 0.3694], ["N", 0.6667, 0.1667, 0.3694], ["N", 0.8333, 0.5, 0.3694], ["N", 0.0, 0.8333, 0.3694], ["N", 1.0, 0.3333, 0.3694], ["H", 0.3333, 1.0, 0.3473], ["H", 0.1667, 0.1667, 0.3473], ["H", 0.3333, 0.5, 0.3473], ["H", 0.5, 0.8333, 0.3473], ["H", 0.6667, 0.6667, 0.3473], ["H", 0.6667, 0.1667, 0.3473], ["H", 0.8333, 0.5, 0.3473], ["H", 0.0, 0.8333, 0.3473], ["H", 1.0, 0.3333, 0.3473], ["Ga", 0.0032, 0.4971, 0.9997], ["Ga", 0.1714, 0.8289, 0.0003], ["Ga", 0.0086, 0.996, 0.0001], ["Ga", 0.166, 0.3235, 0.9987], ["Ga", 0.3397, 0.6636, 0.9992], ["Ga", 0.3418, 0.1658, 0.0021], ["Ga", 0.5025, 0.4933, 1.0], ["Ga", 0.6717, 0.831, 0.9993], ["Ga", 0.5093, 0.9999, 0.0007], ["Ga", 0.6692, 0.3317, 0.0017], ["Ga", 0.837, 0.6622, 0.9997], ["Ga", 0.839, 0.1643, 0.9996], ["N", 0.1722, 0.6623, 0.0133], ["N", 0.339, 0.9957, 0.0138], ["N", 0.1715, 0.1625, 0.0146], ["N", 0.3335, 0.4935, 0.0126], ["N", 0.5053, 0.8304, 0.0142], ["N", 0.5045, 0.3327, 0.0158], ["N", 0.6703, 0.6635, 0.013], ["N", 0.8398, 0.9962, 0.0132], ["N", 0.6737, 0.1663, 0.0142], ["N", 0.8385, 0.4988, 0.0144], ["N", 0.0035, 0.8274, 0.014], ["N", 0.004, 0.3308, 0.0134], ["Ga", 0.1675, 0.6658, 0.0559], ["Ga", 0.334, 0.9993, 0.0563], ["Ga", 0.167, 0.1665, 0.0564], ["Ga", 0.3328, 0.4988, 0.0555], ["Ga", 0.5005, 0.8327, 0.0562], ["Ga", 0.5005, 0.3338, 0.0572], ["Ga", 0.6673, 0.6664, 0.0558], ["Ga", 0.8341, 0.9993, 0.0558], ["Ga", 0.6677, 0.1667, 0.0564], ["Ga", 0.8343, 0.5004, 0.0564], ["Ga", 0.0002, 0.8325, 0.0563], ["Ga", 0.0007, 0.3331, 0.0559], ["N", 0.0, 0.5, 0.0702], ["N", 0.1667, 0.8333, 0.0702], ["N", 0.0, 0.0, 0.0702], ["N", 0.1667, 0.3333, 0.0702], ["N", 0.3333, 0.6667, 0.0702], ["N", 0.3333, 0.1667, 0.0702], ["N", 0.5, 0.5, 0.0702], ["N", 0.6667, 0.8333, 0.0702], ["N", 0.5, 0.0, 0.0702], ["N", 0.6667, 0.3333, 0.0702], ["N", 0.8333, 0.6667, 0.0702], ["N", 0.8333, 0.1667, 0.0702], ["Ga", 0.0, 0.5, 0.1127], ["Ga", 0.1667, 0.8333, 0.1127], ["Ga", 0.0, 0.0, 0.1127], ["Ga", 0.1667, 0.3333, 0.1127], ["Ga", 0.3333, 0.6667, 0.1127], ["Ga", 0.3333, 0.1667, 0.1127], ["Ga", 0.5, 0.5, 0.1127], ["Ga", 0.6667, 0.8333, 0.1127], ["Ga", 0.5, 0.0, 0.1127], ["Ga", 0.6667, 0.3333, 0.1127], ["Ga", 0.8333, 0.6667, 0.1127], ["Ga", 0.8333, 0.1667, 0.1127], ["N", 0.1667, 0.6667, 0.1266], ["N", 0.3333, 1.0, 0.1266], ["N", 0.1667, 0.1667, 0.1266], ["N", 0.3333, 0.5, 0.1266], ["N", 0.5, 0.8333, 0.1266], ["N", 0.5, 0.3333, 0.1266], ["N", 0.6667, 0.6667, 0.1266], ["N", 0.8333, 1.0, 0.1266], ["N", 0.6667, 0.1667, 0.1266], ["N", 0.8333, 0.5, 0.1266], ["N", 0.0, 0.8333, 0.1266], ["N", 1.0, 0.3333, 0.1266], ["Ga", 0.1667, 0.6667, 0.169], ["Ga", 0.3333, 1.0, 0.169], ["Ga", 0.1667, 0.1667, 0.169], ["Ga", 0.3333, 0.5, 0.169], ["Ga", 0.5, 0.8333, 0.169], ["Ga", 0.5, 0.3333, 0.169], ["Ga", 0.6667, 0.6667, 0.169], ["Ga", 0.8333, 1.0, 0.169], ["Ga", 0.6667, 0.1667, 0.169], ["Ga", 0.8333, 0.5, 0.169], ["Ga", 0.0, 0.8333, 0.169], ["Ga", 1.0, 0.3333, 0.169], ["N", 0.0, 0.5, 0.1829], ["N", 0.1667, 0.8333, 0.1829], ["N", 0.0, 0.0, 0.1829], ["N", 0.1667, 0.3333, 0.1829], ["N", 0.3333, 0.6667, 0.1829], ["N", 0.3333, 0.1667, 0.1829], ["N", 0.5, 0.5, 0.1829], ["N", 0.6667, 0.8333, 0.1829], ["N", 0.5, 0.0, 0.1829], ["N", 0.6667, 0.3333, 0.1829], ["N", 0.8333, 0.6667, 0.1829], ["N", 0.8333, 0.1667, 0.1829], ["Ga", 0.0, 0.5, 0.2254], ["Ga", 0.1667, 0.8333, 0.2254], ["Ga", 0.0, 0.0, 0.2254], ["Ga", 0.1667, 0.3333, 0.2254], ["Ga", 0.3333, 0.6667, 0.2254], ["Ga", 0.3333, 0.1667, 0.2254], ["Ga", 0.5, 0.5, 0.2254], ["Ga", 0.6667, 0.8333, 0.2254], ["Ga", 0.5, 0.0, 0.2254], ["Ga", 0.6667, 0.3333, 0.2254], ["Ga", 0.8333, 0.6667, 0.2254], ["Ga", 0.8333, 0.1667, 0.2254], ["N", 0.1667, 0.6667, 0.2393], ["N", 0.3333, 1.0, 0.2393], ["N", 0.1667, 0.1667, 0.2393], ["N", 0.3333, 0.5, 0.2393], ["N", 0.5, 0.8333, 0.2393], ["N", 0.5, 0.3333, 0.2393], ["N", 0.6667, 0.6667, 0.2393], ["N", 0.8333, 1.0, 0.2393], ["N", 0.6667, 0.1667, 0.2393], ["N", 0.8333, 0.5, 0.2393], ["N", 0.0, 0.8333, 0.2393], ["N", 1.0, 0.3333, 0.2393], ["H", 0.3333, 1.0, 0.2614], ["H", 0.1667, 0.1667, 0.2614], ["H", 0.3333, 0.5, 0.2614], ["H", 0.5, 0.8333, 0.2614], ["H", 0.6667, 0.6667, 0.2614], ["H", 0.6667, 0.1667, 0.2614], ["H", 0.8333, 0.5, 0.2614], ["H", 0.0, 0.8333, 0.2614], ["H", 1.0, 0.3333, 0.2614], ["O", 0.0503, 0.1988, 0.8619], ["O", 0.331, 0.0284, 0.6955], ["O", 0.0504, 0.6885, 0.7954], ["O", 0.1514, 0.8776, 0.7474], ["O", 0.8229, 0.0842, 0.9087], ["O", 0.4189, 0.5631, 0.8056], ["Ga", 0.4916, 0.0484, 0.6814], ["O", 0.9781, 0.4861, 0.96], ["O", 0.0025, 0.7961, 0.9022], ["O", 0.8147, 0.6821, 0.6506], ["Ga", 0.7652, 0.4122, 0.8802], ["O", 0.3158, 0.1759, 0.6484], ["O", 0.2721, 0.0934, 0.8572], ["O", 0.6785, 0.3675, 0.649], ["Ga", 0.5808, 0.7834, 0.8843], ["Ga", 0.1402, 0.6626, 0.6639], ["Ga", 0.1805, 0.9346, 0.8348], ["O", 0.9402, 0.4293, 0.7497], ["Ga", 0.4624, 0.6722, 0.6649], ["O", 0.3031, 0.664, 0.6479], ["O", 0.5035, 0.4967, 0.9596], ["O", 0.9878, 0.8397, 0.8384], ["Ga", 0.6996, 0.4517, 0.8232], ["O", 0.1575, 0.8296, 0.6488], ["O", 0.8771, 0.3355, 0.858], ["Ga", 0.2499, 0.8315, 0.7755], ["O", 0.6791, 0.8436, 0.7943], ["Ga", 0.0177, 0.8216, 0.9433], ["O", 0.5198, 0.6266, 0.9047], ["O", 0.3114, 0.1898, 0.7533], ["O", 0.6188, 0.304, 0.8535], ["O", 0.5421, 0.8865, 0.9117], ["Ga", 0.9858, 0.1986, 0.9311], ["O", 0.62, 0.2768, 0.7544], ["O", 0.6754, 0.1841, 0.6924], ["O", 0.8371, 0.1421, 0.96], ["O", 0.1867, 0.3978, 0.7439], ["Zr", 0.8381, 0.9806, 0.7649], ["O", 0.1439, 0.1608, 0.6946], ["O", 0.3617, 0.6762, 0.9587], ["O", 0.6596, 0.3539, 0.9629], ["Ga", 0.5095, 0.6533, 0.9426], ["Ga", 0.6115, 0.9213, 0.8214], ["O", 0.2088, 0.2697, 0.8034], ["O", 0.5204, 0.9105, 0.7017], ["Ga", 0.504, 0.3447, 0.9374], ["O", 0.2129, 0.7984, 0.8532], ["O", 0.6141, 0.0816, 0.8055], ["Ga", 0.0953, 0.4892, 0.725], ["O", 0.5103, 0.334, 0.8082], ["Ga", 0.2928, 0.4142, 0.8283], ["O", 0.0723, 0.369, 0.9093], ["O", 0.3832, 0.3779, 0.7049], ["O", 0.9134, 0.5037, 0.9074], ["O", 0.3595, 0.3566, 0.8584], ["Ga", 0.1696, 0.8053, 0.8911], ["Ga", 0.0493, 0.3664, 0.8688], ["O", 0.2481, 0.9813, 0.7983], ["O", 0.4936, 0.9932, 0.6459], ["O", 0.8602, 0.6654, 0.9585], ["O", 0.1755, 0.3307, 0.6475], ["Ga", 0.7808, 0.4379, 0.7379], ["Ga", 0.3003, 0.6992, 0.8405], ["Ga", 0.4195, 0.7848, 0.7308], ["Ga", 0.983, 0.5035, 0.7872], ["Ga", 0.2228, 0.2592, 0.729], ["Ga", 0.4367, 0.2509, 0.8445], ["O", 0.3057, 0.9571, 0.9098], ["O", 0.214, 0.5092, 0.851], ["Ga", 0.8061, 0.4867, 0.9408], ["O", 0.4706, 0.5058, 0.6491], ["O", 0.6384, 0.8033, 0.6517], ["O", 0.9936, 0.3475, 0.696], ["O", 0.7766, 0.8476, 0.8754], ["O", 0.4306, 0.9329, 0.7563], ["Ga", 0.0719, 0.5198, 0.9253], ["O", 0.3306, 0.7547, 0.8024], ["O", 0.7971, 0.569, 0.8575], ["O", 0.7952, 0.4624, 0.6979], ["O", 0.7546, 0.0522, 0.8449], ["O", 0.5492, 0.4956, 0.7561], ["Ga", 0.8725, 0.75, 0.8701], ["Ga", 0.9198, 0.7447, 0.8003], ["Ga", 0.8711, 0.0484, 0.8727], ["O", 0.1355, 0.27, 0.9598], ["O", 0.3641, 0.1868, 0.9628], ["O", 0.7769, 0.8616, 0.7298], ["Ga", 0.6871, 0.9924, 0.9393], ["O", 0.5302, 0.9975, 0.9608], ["Ga", 0.3074, 0.5989, 0.7788], ["O", 0.9859, 0.5089, 0.6483], ["O", 0.6579, 0.4202, 0.9121], ["O", 0.4809, 0.6795, 0.7542], ["O", 0.7284, 0.0765, 0.7476], ["Ga", 0.332, 0.3358, 0.6662], ["O", 0.8137, 0.3908, 0.8057], ["O", 0.6522, 0.6238, 0.6967], ["O", 0.9001, 0.1763, 0.794], ["O", 0.0531, 0.1257, 0.7533], ["O", 0.1265, 0.4671, 0.7944], ["O", 0.6636, 0.8248, 0.9586], ["Ga", 0.4809, 0.3145, 0.7687], ["Zr", 0.3653, 0.8587, 0.9357], ["Ga", 0.5904, 0.0973, 0.7661], ["O", 0.8308, 0.0271, 0.6883], ["Ga", 0.0167, 0.7345, 0.7255], ["O", 0.7302, 0.6184, 0.8039], ["Ga", 0.4963, 0.5573, 0.7225], ["O", 0.2371, 0.6671, 0.7487], ["O", 0.1015, 0.6458, 0.703], ["Ga", 0.0822, 0.2835, 0.7805], ["Ga", 0.7058, 0.5215, 0.6718], ["O", 0.344, 0.2696, 0.9139], ["O", 0.8636, 0.6248, 0.7477], ["Zr", 1.0, 0.1995, 0.672], ["O", 0.4009, 0.6359, 0.7022], ["Ga", 0.1508, 0.0261, 0.7687], ["Ga", 0.218, 0.2074, 0.8818], ["Zr", 0.1677, 0.9964, 0.6749], ["Ga", 0.2075, 0.1592, 0.9424], ["O", 0.4938, 0.7943, 0.8501], ["Ga", 0.7033, 0.048, 0.7089], ["O", 0.1743, 0.817, 0.9598], ["O", 0.9925, 0.8438, 0.6972], ["Zr", 0.8052, 0.8291, 0.6855], ["O", 0.8579, 0.2202, 0.6464], ["O", 0.9633, 0.908, 0.7828], ["O", 0.2119, 0.6811, 0.9098], ["O", 0.0497, 0.9847, 0.9609], ["Ga", 0.5887, 0.643, 0.7848], ["O", 0.0802, 0.1096, 0.9112], ["Ga", 0.7994, 0.2187, 0.8224], ["Ga", 0.8239, 0.344, 0.6715], ["O", 0.9946, 0.0058, 0.6499]]}, "definitions": "The barrier for holes is the channel's valence edge less the insulator's, and that for electrons is the insulator's conduction edge less the channel's. By our own rule, the glass's valence edge passes over one filled level for every 20 anions, which in oxides usually puts it 0.2 to 0.7 eV under the highest, and with nitrogen can put it further. Its conduction edge passes over up to as many empty levels that are spread over fewer than ten atoms.", "run_times": ["r²SCAN and HSE06 on the channel's crystal (4 atoms): 11 s on 16 vCPUs (Intel Xeon).", "melt, quench and vibrations of the glass with PET-MAD, 6 runs (120 atoms): 2,066 to 2,532 s each on 4 vCPUs (AMD EPYC).", "r²SCAN relaxation of the glass in the DFT code, 6 runs (120 atoms): 149 to 357 s each on 16 vCPUs (AMD EPYC, Intel Xeon).", "levels of the glass in the DFT code, once with HSE06 and twice with dielectric-dependent PBE0, 6 runs (120 atoms): 392 to 522 s each on 16 vCPUs (AMD EPYC).", "melt and quench of the insulator on the channel with PET-MAD, 10 runs (302 atoms): 672 to 1,712 s each on 16 vCPUs (AMD EPYC, Intel Xeon).", "r²SCAN relaxation of the stack in the DFT code, 10 runs (392 atoms): 501 to 962 s each on 16 vCPUs (Intel Xeon)."]}